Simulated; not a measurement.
{"formula": "YRuIn", "space_group": "P2_1/m", "property": "Mössbauer parameters", "of": {"nucleus": "99Ru"}, "method": {"name": "r²SCAN", "program": "dft", "known_error": "In our tests its isomer shifts missed 11 measured ones by 0.06 mm/s on average, of a range of 1.9."}, "notes": ["The parameters are for atoms at rest. Velocities are for the γ ray of 89.4 keV. The coupling is eQVzz, for the excited level's tabulated quadrupole moment Q of +231 mb (Stone, IAEA, INDC(NDS)-0833, 2021). A site's number counts its element's sites in the structure's order.", "The isomer shift is against Ru metal, from the density at the nucleus by a straight line that is fitted to the measured shifts of 11 sites. Four of those are complex ions, which we calculated in salts of our own choice. We haven't compared this nucleus's calculated couplings with measured ones.", "Spin–orbit coupling is left out, which can move the gradients at and beside In. In our tests it moved some heavy elements' by next to nothing, and Bi's in Bi₂Se₃ by over half.", "Where the asymmetry is near 1, the signs and Vzz's axis say little."], "values": {"sites": {"Ru1": {"isomer_shift_mm_per_s": -0.23, "quadrupole_coupling_mm_per_s": -0.44, "Vzz_1e21_V_per_m2": -5.64, "asymmetry": 0.46, "Vzz_axis": "towards a neighbouring In"}, "Ru2": {"isomer_shift_mm_per_s": -0.23, "quadrupole_coupling_mm_per_s": -0.43, "Vzz_1e21_V_per_m2": -5.51, "asymmetry": 0.88, "Vzz_axis": "at 58° to its shortest bond (to In)"}, "Ru3": {"isomer_shift_mm_per_s": -0.18, "quadrupole_coupling_mm_per_s": 0.49, "Vzz_1e21_V_per_m2": 6.31, "asymmetry": 0.58, "Vzz_axis": "along b"}}, "mean_isomer_shift_mm_per_s": -0.21}, "structure": {"cell": {"a": 7.27, "b": 4.109, "c": 12.714, "beta": 92.06}, "sites": [["Y", "2e", 0.0386, 0.25, 0.1189], ["Y", "2e", 0.1559, 0.25, 0.4157], ["Y", "2e", 0.5428, 0.25, 0.2139], ["Ru", "2e", 0.2499, 0.25, 0.9083], ["Ru", "2e", 0.7461, 0.25, 0.422], ["Ru", "2e", 0.7595, 0.25, 0.7545], ["In", "2e", 0.1235, 0.25, 0.7007], ["In", "2e", 0.5053, 0.25, 0.5907], ["In", "2e", 0.643, 0.25, 0.9594]], "relaxed_in": "r²SCAN", "starting_structure": "a calculated one from the Alexandria database"}, "ground_state": {"method": "r²SCAN", "program": "dft", "energy_above_hull_meV_per_atom": 61, "magnetic_order": "none"}, "notes_on_the_results": {"notes": ["By Löwdin's projections, Ru1's d orbitals hold 7.68 electrons, and dxy + dx²−y² − (dxz + dyz)/2 − dz² is +0.06, with z along the axis of Vzz; Ru2's d orbitals hold 7.71 electrons, and dxy + dx²−y² − (dxz + dyz)/2 − dz² is +0.06, with z along the axis of Vzz; Ru3's d orbitals hold 7.66 electrons, and dxy + dx²−y² − (dxz + dyz)/2 − dz² is −0.13, with z along the axis of Vzz. These counts move charge from anions to cations, so they compare only between sites with like neighbours, and to about 0.03 electron. A positive imbalance makes Vzz more positive, but uneven p orbitals, which aren't counted, often outweigh it."]}, "run_times": {"this_property": ["r²SCAN single point with electric field gradients, 2 runs (18 atoms): 40 s (240 k-points) and 62 s (504 k-points) on 16 vCPUs (Intel Xeon).", "r²SCAN single point (18 atoms, 240 k-points): 37 s on 16 vCPUs (Intel Xeon).", "Together these used 37 vCPU-minutes."]}}